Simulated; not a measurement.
{"formula": "CuZn2InS4", "space_group": "I-42m", "property": "point defect", "of": {"defect": "F on S's site"}, "method": {"name": "r²SCAN supercell at one k-point, searched from several starting structures in PBEsol, corrected for its size, and set against HSE06's band edges", "program": "VASP 6.6.1, with our DFT code for the band edges and the permittivity, and pydefect 0.10.1 for the correction"}, "notes": ["Charges from +1 to −1 were calculated, in a supercell of 48 atoms whose images lie 10.2 Å apart. There, at one mean-value k-point, away from Γ, VASP relaxed 13 defect structures with PBEsol, and then, with r²SCAN, the best at each charge that the defect held. A relaxation stops, often at its first step in the second functional, once it is predicted to gain under 4 meV more in the first or 8 meV in the second, and that gain is counted. One that runs out of steps may have up to 50 meV left. The size correction (after Kumagai and Oba) uses a static permittivity of 9.5 to 9.8 by axis.", "F₂ is taken as no richer than at 1000 K and 1 bar, and all else is at 0 K.", "Only the nearest neighbours are listed, so longer bonds may be left out.", "The remaining notes are on the crystal's structure and ground state.", "r²SCAN puts Cu's and Ag's filled d levels too high, so such a compound's gap is typically 0.6 to 1.1 eV too narrow, and can close."], "caution": "Some of these results are doubtful; see the notes after them.", "values": {"host_band_gap_eV": 2.04, "stable_charges": [1, -1], "further_charges_may_be_stable": true, "transition_levels": [{"charges": "+1/-1", "above_valence_band_eV": 1.46, "below_conduction_band_eV": 0.58}], "formation_energy_with_fermi_level_at_valence_band_top_eV": {"+1": 0.26, "-1": 3.19}, "formation_energy_with_fermi_level_in_mid_gap_eV": 1.28, "growth_for_these_energies": {"favours_the_defect": "most", "chemical_potentials_from_elements_at_0_K_eV": {"F": -3.66, "S": -1.16}, "in_equilibrium_with": ["elemental Cu", "solid CuInS₂ from the Materials Project", "solid InF₃ from the Materials Project", "solid InS from the Materials Project"]}}, "structure": {"cell": {"a": 5.454, "c": 10.958}, "sites": [["Cu", "2a", 0, 0, 0], ["Zn", "4d", 0, 0.5, 0.25], ["In", "2b", 0, 0, 0.5], ["S", "8i", 0.2362, 0.2362, 0.1286]], "relaxed_in": "r²SCAN", "starting_structure": "a calculated one from the Materials Project"}, "ground_state": {"method": "r²SCAN", "program": "our DFT code", "energy_above_hull_meV_per_atom": 5, "magnetic_order": "none"}, "notes_on_the_results": {"notes": ["Aligned by the mean electrostatic potential, HSE06's valence-band top lies 0.67 eV below r²SCAN's, and its conduction-band bottom 0.16 eV above r²SCAN's, whose gap is 1.21 eV with the supercell's settings. Unless it is said below, a deep level stays put while those edges move, so its depth changes by that edge's shift.", "The level (+1/−1) takes more than one electron at once, but there the charge 0 lies 0.05 eV higher with its electron self-trapped (and its self-interaction taken out), so near that a negative U isn't shown.", "At a charge of +1, it has 1 Zn at 2.06 Å and 1 In at 2.13 Å, where S had 1 Cu at 2.30 Å, 2 Zn at 2.34 Å and 1 In at 2.48 Å (of which 1 Cu is now 3.27 Å away and 1 Zn is now 3.22 Å away), and lies 0.6 Å off the site. At a charge of −1, it has 2 Zn at 2.00 Å, where S had 1 Cu at 2.30 Å, 2 Zn at 2.34 Å and 1 In at 2.48 Å (of which 1 Cu is now 3.21 Å away and 1 In is now 2.70 Å away), and lies 1.2 Å off the site, and one In atom has moved 0.9 Å towards the defect's site.", "These energies put the crystal 5 meV per atom above its competing phases of other formulas, which is within the functional's error, so it is taken as level with them, which narrows the chemical potentials' range or fixes them.", "The following capture's numbers are only for information, and aren't settled, since one of its two states is never stable. At a charge of 0 the defect can capture a hole from the valence-band top, which frees 1.52 eV. The atoms then move, by 5.6 amu^½ Å in mass-weighted distance, and give 0.61 eV to phonons, so the emission peaks at 0.91 eV. Of that relaxation, 0.08 eV is the correction for the cell's size, mostly for the ions' polarisation beyond it. The motion and its forces are only those within the cell. By the forces that set off that motion, the phonons' mean energy is 26 meV, and so the Huang–Rhys factor is 24. That makes the band 0.29 eV wide at half its height in the cold, and 0.44 eV at 300 K. The two states' parabolas cross 0.34 eV up, which is the classical barrier to capture without light. Any error in HSE06's gap passes into these energies. This capture is at the level (+1/0), 1.52 eV above the valence-band top and 0.52 eV below the conduction-band bottom. That isn't among the levels above, since the state at a charge of 0 misses being stable by 0.05 eV where it comes nearest. In that state the electron traps itself. 35% of its orbital is on one In, with 29% in all on three S and 7% on one F nearby. The In's bond to F, of 2.13 Å, lengthens by 0.23 Å, and its 3 bonds to S, of 2.45 Å, lengthen by 0.15 Å. The In moves 0.24 Å relative to those neighbours.", "Not every starting structure settled in the search for a distortion that traps an electron at a charge of +1, so a lower state at a charge of 0 may have been missed.", "With the Fermi level at the valence-band top, the formation energy is 1.78 eV at a charge of 0. By these runs that charge is never stable."], "on_the_method": {"known_error": "Twenty donors' levels were 0.15 eV from measured ones on average, but the seven deeper than 0.1 eV were 0.4 off and the worst 1.4; formation energies were 0.5 eV off for Schottky and Frenkel pairs, nearly all in halides, and a like calculation of neutral oxygen vacancies was 0.8 eV off."}}, "run_times": {"this_property": ["Our DFT code, r²SCAN single point (8 atoms, 75 k-points): 5 s on 4 vCPUs (Intel Xeon 6975P-C).", "Our DFT code, HSE06 single point (8 atoms, 5×5×5 k-mesh): 33 s on 16 vCPUs (AMD EPYC).", "Our DFT code, r²SCAN single point with band energies (8 atoms, 147 k-points, bands at 4 k-points): 5 s on 4 vCPUs (Intel Xeon 6975P-C).", "Our DFT code, r²SCAN DFPT Γ-point phonons, permittivity and Born charges with their ground state (8 atoms, 147 k-points, further k-points of its own for the field's response): 79 s on 4 vCPUs (Intel Xeon 6975P-C).", "pydefect, finite-size charge corrections, 17 runs: 2 to 3 s each on 4 vCPUs (Intel Xeon), summing to 36 s.", "Its runs, timed or not, include those on the perfect crystal, and any on an element, but not those behind its hull of competing phases."]}}